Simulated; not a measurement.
{"formula": "Na3SmY2S6", "space_group": "C2/m", "property": "band gap", "method": {"name": "HSE06, without phonons or spin–orbit coupling", "program": "our DFT code", "known_error": "In our tests on six semiconductors with 4f electrons in the core, HSE06's gap was narrower than the measured one, mostly an edge of absorption, by 0.35 eV on average and by up to 0.6."}, "notes": ["HSE06's band edges were sought on its k-mesh, at points where the ground state's bands lie at or near their edges, and where its own levels pointed to a narrower gap. So a place that symmetry doesn't fix is usually taken from those bands, and is only rough.", "Real 4f levels can lie within the gap, and absorb light below it.", "Coordinates of k are in the reciprocal axes of the conventional cell.", "The remaining notes are on the crystal's structure and ground state.", "Sm is calculated as trivalent, with its 4f electrons held in the core, so their moment and levels are left out. Its PAW file is pslibrary's, regenerated with an added f projector that was set by agreement with VASP.", "Sm's empty 4f level may really lie below the conduction band, and narrow the gap."], "values": {"band_gap_eV": 3.21, "gap_type": "indirect", "valence_top_at": "Γ", "conduction_bottom_at": "zone-boundary point k = (0, 1, 0)", "least_direct_gap_eV": 3.55, "least_direct_gap_at": "near k = (0, 0.85, 0)"}, "structure": {"cell": {"a": 6.937, "b": 12.016, "c": 7.017, "beta": 109.26}, "sites": [["Na", "2a", 0, 0, 0], ["Na", "4g", 0, 0.3336, 0], ["Sm", "2d", 0, 0.5, 0.5], ["Y", "4h", 0, 0.1668, 0.5], ["S", "4i", 0.2383, 0, 0.7302], ["S", "8j", 0.2459, 0.3308, 0.7297]], "relaxed_in": "r²SCAN", "starting_structure": "a calculated one from the Alexandria database"}, "ground_state": {"method": "r²SCAN", "program": "our DFT code", "energy_above_hull_meV_per_atom": 1, "band_gap_eV": 2.66, "magnetic_order_without_4f_moments": "none"}, "run_times": {"this_property": ["Our DFT code, HSE06 single point with band energies (12 atoms, 36 k-points, bands at 4 k-points): 98 s on 16 vCPUs (Intel Xeon)."]}}